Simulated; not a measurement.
{"material": "P-3m1 NiTe₂(0001) on P4/mmm TiAl(101)", "family": "joints between two conductors", "design": {"substrate": "TiAl", "film": "NiTe2", "fit": 1}, "method": "One abrupt interface between two stoichiometric slabs in vacuum, at 0 K, with the film strained to the substrate. Indices are on the axes of each space group's standard setting. Each crystal was relaxed beforehand in r²SCAN+rVV10 in VASP. The learned potential PET-MAD ranked its faces and endings, and with D3 chose the arrangement, and but for magnetic metals and some other magnets set the film's thinning and inner displacements and each slab's far face, which DFT holds as they are. r²SCAN+rVV10 in our DFT code (PAW, 480 eV, dipole correction) relaxed up to 6 Å on each side of the interface, and the same atoms of each slab alone, for up to three pairs of endings. The values are those of the pair with the highest work of separation less the cost of its two cuts, which is the potential's less what the bare slabs gain in DFT.", "check_against_measurements": {"summary": "The works were compared with published values for 30 pairs. The 6 pairs of solid elements, whose values rest on estimated surface energies, were 0.27 J/m² off (root mean square), but the 24 of a metal on a carbide, nitride or boride, mostly measured as liquid drops and then raised by 28% (the median by which the solid metals' calculated surface energies exceed their liquids' measured surface tensions), were 1.3 J/m² too high on average, and their differences hardly beat predicting none (1.15 against 1.26 J/m²). The work functions of 41 faces, nearly all of elements, were 0.31 eV off, and 0.11 eV too low on average. Works between other compounds, and the distance, are unchecked. About a fifth of the library was added after this comparison: most of its magnets, ordered alloys and semimetals, every crystal of over 24 atoms, and those with Pr, Nd or a noble gas.", "properties": {"work of separation": {"bar": "missed, with an error in a change of 1.18 J/m², against a bar of 0.45 and 1.44 for predicting no change", "least_change_taken_as_resolved": "1.45 J/m²"}, "contact potential": {"bar": "missed, with an error in a change of 0.41 eV, against a bar of 0.30 and 0.82 for predicting no change", "least_change_taken_as_resolved": "0.45 eV"}}}, "warnings": ["Nothing tests how far the two crystals would react in time, or whether this interface could be grown. Other faces, endings or oxygen contents can give very different values."], "substrate": {"formula": "TiAl", "space_group": "P4/mmm", "lattice_lengths_A": [2.806, 2.806, 4.061], "face": "(101)", "cells_in_the_ending": 1, "outer_planes_before_relaxing": "TiAl, TiAl at 2.3 Å", "on_the_relaxed_bare_face": "each element's outermost atom lies at a depth of 0.0 Å for Al and 0.1 Å for Ti", "bare_work_function_eV": 4.4}, "film": {"formula": "NiTe2", "space_group": "P-3m1", "lattice_lengths_A": [3.849, 3.849, 5.288], "face": "(0001)", "cells_in_the_ending": 1, "outer_planes_before_relaxing": "Te, Ni at 1.3 Å, Te at 2.6 Å", "on_the_relaxed_bare_face": "each element's outermost atom lies at a depth of 0.0 Å for Te and 1.4 Å for Ni", "note": "The lattice lengths are the unstrained crystal's, and the bare levels the strained film's.", "bare_work_function_eV": 4.67}, "fit": "9 cells of NiTe₂(0001) on 8 of TiAl(101), with [2-1-10] along [010], in 110.8 Å² and 161 atoms; the film is strained by −1.3% and −2.8% in the plane and +3.2% along its normal", "values": {"work_of_separation_J_per_m2": 1.74, "shortest_distance_across_A": 2.66, "contact_potential_eV": 0.27}, "standard_errors": {}, "definitions": {"work_of_separation_J_per_m2": "The energy to part the interface into two relaxed slabs, with the film still strained.", "shortest_distance_across_A": "The shortest distance between an atom of the substrate and one of the film.", "contact_potential_eV": "The film's work function less the substrate's, on the bare faces that join."}, "search": ["the learned potential PET-MAD, with D3's dispersion, relaxed 32 placings, and has a work of separation of 1.86 J/m² for this one", "TiAl ends, before relaxing and in one cell of its face, in TiAl, TiAl at 2.3 Å", "NiTe₂ ends, before relaxing and in one cell of its face, in Te, Ni at 1.3 Å, Te at 2.6 Å", "TiAl's (101) is (111) on the fcc-like axes that are often used for it"], "other_endings": [], "bonding": "shortest distance across 2.66 Å (Te–Ti, the film's atom first); contacts within 1.17 times their covalent radii and 0.7 Å of both atoms' shortest: Te–Ti 12.6 per nm² at 2.66–3.31 Å, Te–Al 6.3 per nm² at 2.70–3.03 Å", "structure": {"cell_A": [[-11.225, 0.0, 0.0], [-5.612, -9.873, 0.0], [0.0, 0.0, 40.32]], "symbols": "Ti Al Ti Al Ti Al Ti Al Ti Al Ti Al Ti Al Ti Al Ti Al Ti Al Ti Al Ti Al Ti Al Ti Al Ti Al Ti Al Ti Al Ti Al Ti Al Ti Al Ti Al Ti Al Ti Al Ti Al Ti Al Ti Al Ti Al Ti Al Ti Al Ti Al Ti Al Ti Al Ti Al Ti Al Ti Al Ti Al Ti Al Ti Al Ti Al Ti Al Te Ni Te Te Ni Te Te Ni Te Te Ni Te Te Ni Te Te Ni Te Te Ni Te Te Ni Te Te Ni Te Te Ni Te Te Ni Te Te Ni Te Te Ni Te Te Ni Te Te Ni Te Te Ni Te Te Ni Te Te Ni Te Te Ni Te Te Ni Te Te Ni Te Te Ni Te Te Ni Te Te Ni Te Te Ni Te Te Ni Te Te Ni Te", "substrate_atoms": 80, "positions_from_the_learned_potential_A": [[-11.23, -1.43, 7.57], [-9.82, -3.88, 7.45], [-11.23, -4.78, 9.85], [-9.82, -2.31, 9.82], [-11.22, -3.19, 12.14], [-9.82, -0.72, 12.14], [-11.23, -1.59, 14.45], [-9.85, -4.08, 14.39], [-11.24, -4.96, 16.73], [-9.82, -2.56, 16.65], [-8.42, -1.43, 7.57], [-7.02, -3.88, 7.45], [-8.42, -4.78, 9.85], [-7.01, -2.31, 9.82], [-8.42, -3.19, 12.14], [-7.02, -0.72, 12.14], [-8.42, -1.6, 14.45], [-7.01, -4.08, 14.36], [-8.43, -4.95, 16.58], [-7.02, -2.59, 16.63], [-14.03, -6.37, 7.57], [-12.63, -8.82, 7.45], [-14.03, -9.72, 9.85], [-12.63, -7.25, 9.82], [-14.03, -8.13, 12.14], [-12.63, -5.66, 12.14], [-14.04, -6.53, 14.45], [-12.63, -9.02, 14.47], [-8.42, -0.03, 16.83], [-12.62, -7.46, 16.69], [-5.61, -1.43, 7.57], [-4.21, -3.88, 7.45], [-5.61, -4.78, 9.85], [-4.21, -2.31, 9.82], [-5.61, -3.19, 12.14], [-4.21, -0.72, 12.14], [-5.61, -1.61, 14.44], [-4.18, -4.07, 14.42], [-5.59, -4.96, 16.61], [-4.21, -2.53, 16.68], [-11.23, -6.37, 7.57], [-9.82, -8.82, 7.45], [-11.23, -9.72, 9.85], [-9.82, -7.25, 9.82], [-11.22, -8.13, 12.14], [-9.82, -5.66, 12.14], [-11.22, -6.54, 14.42], [-9.82, -9.03, 14.49], [-5.62, -0.04, 16.8], [-9.78, -7.39, 16.62], [-2.81, -1.43, 7.57], [-12.63, -3.88, 7.45], [-2.81, -4.78, 9.85], [-1.4, -2.31, 9.82], [-2.81, -3.19, 12.14], [-1.4, -0.72, 12.14], [-2.8, -1.57, 14.47], [-12.64, -4.07, 14.45], [-14.03, -4.97, 16.81], [-12.63, -2.49, 16.71], [-8.42, -6.37, 7.57], [-7.02, -8.82, 7.45], [-8.42, -9.72, 9.85], [-7.01, -7.25, 9.82], [-8.42, -8.13, 12.14], [-7.02, -5.66, 12.14], [-8.42, -6.54, 14.35], [-7.02, -9.03, 14.51], [-2.81, -0.0, 16.98], [-7.03, -7.35, 16.61], [-5.61, -6.37, 7.57], [-15.44, -8.82, 7.45], [-5.61, -9.72, 9.85], [-4.21, -7.25, 9.82], [-5.61, -8.13, 12.14], [-4.21, -5.66, 12.14], [-5.61, -6.54, 14.37], [-15.44, -9.03, 14.48], [-0.02, -0.03, 16.89], [-4.25, -7.43, 16.66], [-12.44, -7.29, 32.87], [-12.44, -9.47, 31.5], [-14.31, -8.36, 30.17], [-12.43, -7.23, 27.38], [-12.44, -9.41, 26.03], [-14.31, -8.31, 24.68], [-12.44, -7.13, 21.89], [-12.44, -9.34, 20.69], [-14.31, -8.32, 19.17], [-4.96, -7.29, 32.87], [-16.18, -9.47, 31.5], [-6.83, -8.36, 30.17], [-4.95, -7.23, 27.38], [-16.18, -9.41, 26.03], [-6.82, -8.31, 24.68], [-4.95, -7.18, 21.9], [-16.17, -9.39, 20.6], [-6.83, -8.41, 19.09], [-8.7, -7.29, 32.87], [-8.7, -9.47, 31.5], [-10.57, -8.36, 30.17], [-8.69, -7.23, 27.38], [-8.69, -9.41, 26.03], [-10.57, -8.31, 24.68], [-8.7, -7.21, 21.89], [-8.69, -9.42, 20.55], [-10.53, -8.39, 19.08], [-10.57, -3.99, 32.87], [-10.57, -6.18, 31.5], [-12.44, -5.07, 30.17], [-10.56, -3.94, 27.38], [-10.57, -6.12, 26.03], [-12.44, -5.02, 24.68], [-10.56, -3.89, 21.97], [-10.56, -6.07, 20.56], [-12.43, -4.89, 19.19], [-3.09, -3.99, 32.87], [-14.31, -6.18, 31.5], [-4.96, -5.07, 30.17], [-3.08, -3.94, 27.38], [-14.31, -6.12, 26.03], [-4.95, -5.02, 24.68], [-3.09, -3.91, 22.0], [-14.32, -6.04, 20.53], [-4.98, -4.92, 19.19], [-6.83, -3.99, 32.87], [-6.83, -6.18, 31.5], [-8.7, -5.07, 30.17], [-6.82, -3.94, 27.38], [-6.82, -6.12, 26.03], [-8.69, -5.02, 24.68], [-6.83, -3.87, 21.89], [-6.83, -6.1, 20.6], [-8.7, -4.94, 19.21], [-8.7, -0.7, 32.87], [-8.7, -2.89, 31.5], [-10.57, -1.78, 30.17], [-8.69, -0.64, 27.38], [-8.69, -2.83, 26.03], [-10.57, -1.73, 24.68], [-8.7, -0.6, 21.95], [-8.69, -2.76, 20.57], [-10.57, -1.66, 19.16], [-1.22, -0.7, 32.87], [-12.44, -2.89, 31.5], [-3.09, -1.78, 30.17], [-1.21, -0.64, 27.38], [-12.44, -2.83, 26.03], [-3.08, -1.73, 24.68], [-1.22, -0.6, 21.91], [-12.43, -2.8, 20.63], [-3.08, -1.77, 19.19], [-4.96, -0.7, 32.87], [-4.96, -2.89, 31.5], [-6.83, -1.78, 30.17], [-4.95, -0.64, 27.38], [-4.95, -2.83, 26.03], [-6.82, -1.73, 24.68], [-4.94, -0.6, 21.92], [-4.96, -2.78, 20.6], [-6.84, -1.47, 19.08]], "relaxed_positions_A": [[-11.23, -1.43, 7.57], [-9.82, -3.88, 7.45], [-11.23, -4.78, 9.85], [-9.82, -2.31, 9.82], [-11.22, -3.19, 12.14], [-9.82, -0.72, 12.14], [-11.23, -1.59, 14.46], [-9.86, -4.06, 14.4], [-11.24, -4.91, 16.75], [-9.82, -2.52, 16.66], [-8.42, -1.43, 7.57], [-7.02, -3.88, 7.45], [-8.42, -4.78, 9.85], [-7.01, -2.31, 9.82], [-8.42, -3.19, 12.14], [-7.02, -0.72, 12.14], [-8.42, -1.62, 14.45], [-7.01, -4.07, 14.37], [-8.43, -4.9, 16.56], [-7.02, -2.54, 16.63], [-14.03, -6.37, 7.57], [-12.63, -8.82, 7.45], [-14.03, -9.72, 9.85], [-12.63, -7.25, 9.82], [-14.03, -8.13, 12.14], [-12.63, -5.66, 12.14], [-14.04, -6.54, 14.49], [-12.63, -9.01, 14.47], [-8.43, -0.0, 16.78], [-12.62, -7.43, 16.73], [-5.61, -1.43, 7.57], [-4.21, -3.88, 7.45], [-5.61, -4.78, 9.85], [-4.21, -2.31, 9.82], [-5.61, -3.19, 12.14], [-4.21, -0.72, 12.14], [-5.62, -1.62, 14.44], [-4.18, -4.06, 14.43], [-5.6, -4.91, 16.62], [-4.22, -2.49, 16.67], [-11.23, -6.37, 7.57], [-9.82, -8.82, 7.45], [-11.23, -9.72, 9.85], [-9.82, -7.25, 9.82], [-11.22, -8.13, 12.14], [-9.82, -5.66, 12.14], [-11.22, -6.55, 14.45], [-9.82, -9.02, 14.51], [-5.62, -0.03, 16.79], [-9.79, -7.34, 16.65], [-2.81, -1.43, 7.57], [-12.63, -3.88, 7.45], [-2.81, -4.78, 9.85], [-1.4, -2.31, 9.82], [-2.81, -3.19, 12.14], [-1.4, -0.72, 12.14], [-2.81, -1.57, 14.48], [-12.64, -4.05, 14.46], [-14.03, -4.9, 16.84], [-12.64, -2.46, 16.71], [-8.42, -6.37, 7.57], [-7.02, -8.82, 7.45], [-8.42, -9.72, 9.85], [-7.01, -7.25, 9.82], [-8.42, -8.13, 12.14], [-7.02, -5.66, 12.14], [-8.42, -6.54, 14.36], [-7.02, -9.02, 14.53], [-2.83, 0.02, 17.07], [-7.04, -7.32, 16.63], [-5.61, -6.37, 7.57], [-15.44, -8.82, 7.45], [-5.61, -9.72, 9.85], [-4.21, -7.25, 9.82], [-5.61, -8.13, 12.14], [-4.21, -5.66, 12.14], [-5.62, -6.56, 14.4], [-15.44, -9.01, 14.49], [-0.01, -0.0, 16.92], [-4.25, -7.38, 16.69], [-12.47, -7.4, 32.87], [-12.48, -9.59, 31.49], [-14.35, -8.48, 30.16], [-12.47, -7.34, 27.37], [-12.47, -9.53, 26.02], [-14.34, -8.42, 24.68], [-12.43, -7.25, 21.91], [-12.42, -9.42, 20.66], [-14.31, -8.42, 19.13], [-4.99, -7.4, 32.87], [-16.22, -9.59, 31.49], [-6.86, -8.48, 30.16], [-4.99, -7.34, 27.37], [-16.21, -9.53, 26.02], [-6.86, -8.42, 24.68], [-4.94, -7.28, 21.93], [-16.17, -9.46, 20.62], [-6.81, -8.44, 19.1], [-8.73, -7.4, 32.87], [-8.73, -9.59, 31.49], [-10.61, -8.48, 30.16], [-8.73, -7.34, 27.37], [-8.73, -9.53, 26.02], [-10.6, -8.42, 24.68], [-8.7, -7.3, 21.92], [-8.68, -9.49, 20.54], [-10.51, -8.45, 19.06], [-10.6, -4.11, 32.87], [-10.6, -6.29, 31.49], [-12.48, -5.19, 30.16], [-10.6, -4.05, 27.37], [-10.6, -6.24, 26.02], [-12.47, -5.13, 24.68], [-10.54, -3.96, 21.97], [-10.55, -6.16, 20.59], [-12.43, -5.01, 19.22], [-3.12, -4.11, 32.87], [-14.35, -6.29, 31.49], [-4.99, -5.19, 30.16], [-3.11, -4.05, 27.37], [-14.34, -6.24, 26.02], [-4.99, -5.13, 24.68], [-3.08, -3.96, 22.03], [-14.31, -6.14, 20.59], [-4.93, -5.01, 19.2], [-6.86, -4.11, 32.87], [-6.86, -6.29, 31.49], [-8.74, -5.19, 30.16], [-6.86, -4.05, 27.37], [-6.86, -6.24, 26.02], [-8.73, -5.13, 24.68], [-6.83, -3.99, 21.9], [-6.82, -6.19, 20.59], [-8.7, -5.03, 19.2], [-8.73, -0.82, 32.87], [-8.73, -3.0, 31.49], [-10.61, -1.89, 30.16], [-8.73, -0.76, 27.37], [-8.73, -2.95, 26.02], [-10.6, -1.84, 24.68], [-8.7, -0.66, 21.94], [-8.69, -2.84, 20.6], [-10.58, -1.76, 19.19], [-1.25, -0.82, 32.87], [-12.48, -3.0, 31.49], [-3.12, -1.89, 30.16], [-1.24, -0.76, 27.37], [-12.47, -2.95, 26.02], [-3.12, -1.84, 24.68], [-1.22, -0.67, 21.93], [-12.43, -2.88, 20.7], [-3.05, -1.87, 19.18], [-4.99, -0.82, 32.87], [-4.99, -3.0, 31.49], [-6.86, -1.89, 30.16], [-4.99, -0.76, 27.37], [-4.99, -2.95, 26.02], [-6.86, -1.84, 24.68], [-4.91, -0.66, 21.93], [-4.95, -2.86, 20.64], [-6.81, -1.64, 19.17]], "largest_force_eV_per_A": 0.025}, "run_times": ["structure search with the learned potential PET-MAD and D3 (161 atoms): 217 s on 16 vCPUs (AMD EPYC).", "r²SCAN+rVV10 relaxation of a slab in our DFT code, 3 runs (80 to 161 atoms): 44 to 397 s each on 16 vCPUs (AMD EPYC).", "r²SCAN+rVV10 single point of a slab in our DFT code, 3 runs (80 to 161 atoms): 70 to 432 s each on 16 vCPUs (AMD EPYC, Intel Xeon)."]}